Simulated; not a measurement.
{"series": "Responses to fields and strains: Fluorite oxides with 4 Al on cation sites, 2 Si on cation sites and 2 anion vacancies, in a cell of 32 formula units, stress-free", "what_changes": "the host", "about": "These values are gathered from the members' own records, and the series may have further members that aren't given here. A pair of members is compared in the methods that have both. The methods disagree on it if two put it in opposite orders, each by more than any stated margin, and it's otherwise too close to tell if one is within that margin. Signs are counted likewise. A percentage is null where the mean size is within the margin. Agreement between methods doesn't show that they're right.", "quantities": [{"quantity": "the polar phase's mean static permittivity", "methods_and_checks": ["DFT, for one domain at 0 K, from structures that the learned potential PET-MAD proposed. Each functional has its own relaxations. Against measurements, the static permittivity of stress-free cells in r²SCAN+rVV10 had errors of −31 to +145% (8 values) in HfO2 and its alloys and −11 to +27% (6 values) in ZrO2 and its alloys."], "members": [{"member": "Hf0.5Zr0.5O2", "note": "In r²SCAN+rVV10, r²SCAN and HSE06 the polar cell lies 26 to 30% of the way from the pure phase to the monoclinic phase, so its piezoelectric constants can be far from an undistorted one's.", "r²SCAN+rVV10": 24.5, "r²SCAN": 24.6, "PBEsol": 26.2, "LDA": 24.5, "HSE06": 23.9}, {"member": "HfO2", "note": "In HSE06 the polar cell lies 26% of the way from the pure phase to the monoclinic phase, so its piezoelectric constants can be far from an undistorted one's.", "r²SCAN+rVV10": 23.1, "r²SCAN": 23.7, "PBEsol": 24.1, "LDA": 24.4, "HSE06": 23.7}, {"member": "ZrO2", "note": "In every method the polar cell lies 30 to 33% of the way from the pure phase to the tetragonal phase, so its piezoelectric constants can be far from an undistorted one's. In r²SCAN+rVV10 the polar cell would deform if it were wholly free, so its permittivity is only that of a held cell. The polar phase's ions don't respond linearly to fields of ±1 MV/cm in r²SCAN+rVV10, so its linear values may hold only for much smaller ones.", "r²SCAN": 28.1, "PBEsol": 29.0}]}, {"quantity": "the polar phase's e33, in C/m²", "methods_and_checks": ["DFT, for one domain at 0 K, from structures that the learned potential PET-MAD proposed. Each functional has its own relaxations. Signs are for an axis along the polarisation, as counted from the fluorite structure. This quantity wasn't checked against measurements in HfO2 or ZrO2."], "members": [{"member": "Hf0.5Zr0.5O2", "note": "In r²SCAN+rVV10, r²SCAN and HSE06 the polar cell lies 26 to 30% of the way from the pure phase to the monoclinic phase, so its piezoelectric constants can be far from an undistorted one's.", "r²SCAN": -1.1, "PBEsol": -1.71, "LDA": -0.93, "HSE06": -1.18}, {"member": "HfO2", "note": "In HSE06 the polar cell lies 26% of the way from the pure phase to the monoclinic phase, so its piezoelectric constants can be far from an undistorted one's.", "r²SCAN": -1.53, "PBEsol": -1.48, "LDA": -1.71, "HSE06": -1.53}, {"member": "ZrO2", "note": "No value in r²SCAN+rVV10. It's unstable against some strain, so nothing that rests on its stiffness is given. In every method the polar cell lies 30 to 33% of the way from the pure phase to the tetragonal phase, so its piezoelectric constants can be far from an undistorted one's. In r²SCAN+rVV10 the polar cell would deform if it were wholly free. The polar phase's ions don't respond linearly to fields of ±1 MV/cm in r²SCAN+rVV10, so its linear values may hold only for much smaller ones.", "PBEsol": -1.29}]}, {"quantity": "the polar phase's d33 with its plane clamped, in pm/V", "methods_and_checks": ["DFT, for one domain at 0 K, from structures that the learned potential PET-MAD proposed. Each functional has its own relaxations. Signs are for an axis along the polarisation, as counted from the fluorite structure. This quantity wasn't checked against measurements in HfO2 or ZrO2."], "members": [{"member": "Hf0.5Zr0.5O2", "note": "In r²SCAN+rVV10, r²SCAN and HSE06 the polar cell lies 26 to 30% of the way from the pure phase to the monoclinic phase, so its piezoelectric constants can be far from an undistorted one's. The polar phase's softest strain has a modulus of 11 GPa in r²SCAN+rVV10, 10 GPa in r²SCAN, 12 GPa in PBEsol, 32 GPa in LDA and 19 GPa in HSE06, so the constants d that involve it are uncertain.", "r²SCAN": -3.69, "PBEsol": -6.44, "LDA": -2.74, "HSE06": -3.56}, {"member": "HfO2", "note": "In HSE06 the polar cell lies 26% of the way from the pure phase to the monoclinic phase, so its piezoelectric constants can be far from an undistorted one's. The polar phase's softest strain has a modulus of 46 GPa in r²SCAN+rVV10, 39 GPa in r²SCAN, 45 GPa in PBEsol, 50 GPa in LDA and 28 GPa in HSE06, so the constants d that involve it are uncertain.", "r²SCAN": -4.7, "PBEsol": -4.55, "LDA": -5.04, "HSE06": -4.46}, {"member": "ZrO2", "note": "No value in r²SCAN+rVV10. It's unstable against some strain, so nothing that rests on its stiffness is given. In every method the polar cell lies 30 to 33% of the way from the pure phase to the tetragonal phase, so its piezoelectric constants can be far from an undistorted one's. In r²SCAN+rVV10 the polar cell would deform if it were wholly free. The polar phase's softest strain has a modulus of 10 GPa in r²SCAN and 21 GPa in PBEsol, so the constants d that involve it are uncertain. The polar phase's ions don't respond linearly to fields of ±1 MV/cm in r²SCAN+rVV10, so its linear values may hold only for much smaller ones.", "PBEsol": -4.56}]}, {"quantity": "the tetragonal phase's mean static permittivity", "methods_and_checks": ["DFT, for one domain at 0 K, from structures that the learned potential PET-MAD proposed. Each functional has its own relaxations. Against measurements, the static permittivity of stress-free cells in r²SCAN+rVV10 had errors of −31 to +145% (8 values) in HfO2 and its alloys and −11 to +27% (6 values) in ZrO2 and its alloys."], "members": [{"member": "Hf0.5Zr0.5O2", "note": "In every method the tetragonal cell has distorted with the cell's own period, and only 41 to 56% of the Hf and Zr that could have eight bonds keep them. That can halve its permittivity. The tetragonal phase's ions don't respond linearly to fields of ±1 MV/cm in r²SCAN+rVV10, so its linear values may hold only for much smaller ones.", "r²SCAN+rVV10": 26.5, "r²SCAN": 24.5, "PBEsol": 28.5, "LDA": 28.1, "HSE06": 23.7}, {"member": "HfO2", "note": "In every method the tetragonal cell has distorted with the cell's own period, and only 36 to 67% of the Hf and Zr that could have eight bonds keep them. That can halve its permittivity.", "r²SCAN+rVV10": 25.4, "r²SCAN": 25.8, "PBEsol": 27.1, "LDA": 26.9, "HSE06": 24.8}, {"member": "ZrO2", "r²SCAN+rVV10": 31.2, "r²SCAN": 39.5, "PBEsol": 32.1, "LDA": 32.7, "HSE06": 37.5}], "agreement": {"margin": 0.3, "all methods": {"on_each_member's_sign": {"agree": 3, "disagree": 0}, "on_each_pair's_order": {"agree": 2, "disagree": 1}}, "r²SCAN against r²SCAN+rVV10": {"on_each_member's_sign": {"agree": 3, "disagree": 0}, "on_each_pair's_order": {"agree": 2, "disagree": 1}, "mean_difference": 2.23, "mean_absolute_difference_as_percent_of_the_mean_size": 12.9, "mean_absolute_difference_in_changes_between_members_as_percent_of_their_mean_size": 177.6}, "PBEsol against r²SCAN+rVV10": {"on_each_member's_sign": {"agree": 3, "disagree": 0}, "on_each_pair's_order": {"agree": 3, "disagree": 0}, "mean_difference": 1.53, "mean_absolute_difference_as_percent_of_the_mean_size": 5.5, "mean_absolute_difference_in_changes_between_members_as_percent_of_their_mean_size": 19.0}, "LDA against r²SCAN+rVV10": {"on_each_member's_sign": {"agree": 3, "disagree": 0}, "on_each_pair's_order": {"agree": 3, "disagree": 0}, "mean_difference": 1.53, "mean_absolute_difference_as_percent_of_the_mean_size": 5.5, "mean_absolute_difference_in_changes_between_members_as_percent_of_their_mean_size": 1.7}, "HSE06 against r²SCAN+rVV10": {"on_each_member's_sign": {"agree": 3, "disagree": 0}, "on_each_pair's_order": {"agree": 2, "disagree": 1}, "mean_difference": 0.967, "mean_absolute_difference_as_percent_of_the_mean_size": 11.7, "mean_absolute_difference_in_changes_between_members_as_percent_of_their_mean_size": 156.9}}}, {"quantity": "the monoclinic phase's mean static permittivity", "methods_and_checks": ["DFT, for one domain at 0 K, from structures that the learned potential PET-MAD proposed. Each functional has its own relaxations. Against measurements, the static permittivity of stress-free cells in r²SCAN+rVV10 had errors of −31 to +145% (8 values) in HfO2 and its alloys and −11 to +27% (6 values) in ZrO2 and its alloys."], "members": [{"member": "Hf0.5Zr0.5O2", "r²SCAN+rVV10": 17.5, "r²SCAN": 17.5, "PBEsol": 18.1, "LDA": 17.3, "HSE06": 16.9}, {"member": "HfO2", "r²SCAN+rVV10": 16.8, "r²SCAN": 17.0, "PBEsol": 18.1, "LDA": 17.7, "HSE06": 16.5}, {"member": "ZrO2", "note": "In r²SCAN and HSE06 the monoclinic cell lies 26 to 27% of the way from the pure phase to the polar phase, so its permittivity can be far from an undistorted one's. The monoclinic phase's ions don't respond linearly to fields of ±1 MV/cm in r²SCAN+rVV10, so its linear values may hold only for much smaller ones.", "r²SCAN+rVV10": 20.3, "r²SCAN": 19.1, "PBEsol": 20.9, "LDA": 19.7, "HSE06": 18.1}], "agreement": {"margin": 0.2, "all methods": {"on_each_member's_sign": {"agree": 3, "disagree": 0}, "on_each_pair's_order": {"agree": 2, "disagree": 1}}, "r²SCAN against r²SCAN+rVV10": {"on_each_member's_sign": {"agree": 3, "disagree": 0}, "on_each_pair's_order": {"agree": 3, "disagree": 0}, "mean_difference": -0.333, "mean_absolute_difference_as_percent_of_the_mean_size": 2.6, "mean_absolute_difference_in_changes_between_members_as_percent_of_their_mean_size": 40.0}, "PBEsol against r²SCAN+rVV10": {"on_each_member's_sign": {"agree": 3, "disagree": 0}, "on_each_pair's_order": {"agree": 2, "disagree": 0, "too_close_to_tell": 1}, "mean_difference": 0.833, "mean_absolute_difference_as_percent_of_the_mean_size": 4.6, "mean_absolute_difference_in_changes_between_members_as_percent_of_their_mean_size": 20.0}, "LDA against r²SCAN+rVV10": {"on_each_member's_sign": {"agree": 3, "disagree": 0}, "on_each_pair's_order": {"agree": 2, "disagree": 1}, "mean_difference": 0.0333, "mean_absolute_difference_as_percent_of_the_mean_size": 3.1, "mean_absolute_difference_in_changes_between_members_as_percent_of_their_mean_size": 42.9}, "HSE06 against r²SCAN+rVV10": {"on_each_member's_sign": {"agree": 3, "disagree": 0}, "on_each_pair's_order": {"agree": 3, "disagree": 0}, "mean_difference": -1.03, "mean_absolute_difference_as_percent_of_the_mean_size": 5.7, "mean_absolute_difference_in_changes_between_members_as_percent_of_their_mean_size": 54.3}}}]}